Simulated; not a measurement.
{"formula": "Y2NiAs2", "space_group": "P6_3/mmc", "property": "Bader charges", "method": {"name": "r²SCAN, with Bader's analysis of the density", "program": "our DFT code", "known_error": "In our tests on over 100 crystals, our DFT code's and VASP's mean charges of an element differed by 0.01 e in the median, and by about 0.3 e at most, in perchlorates, where our DFT code's match a calculation with all the electrons."}, "notes": ["Sites are numbered by element in the order of the structure's list, and are given only where an element's atoms differ by 0.05 e or more.", "A Bader charge is not an oxidation state: in a salt it's usually smaller, and in an alloy it also counts how the atoms share the space.", "Our own script averages the atoms' charges, and gives any maximum of the density on a bond between two like atoms of a non-metal or metalloid to those atoms.", "Electrons between the atoms, as in an electride, count as an atom's unless the density has a maximum there."], "structure": {"cell": {"a": 4.079, "c": 14.317}, "sites": [["Y", "4f", "1/3", "2/3", 0.6173], ["Ni", "2b", 0, 0, 0.25], ["As", "2a", 0, 0, 0], ["As", "2c", "1/3", "2/3", 0.25]], "relaxed_in": "r²SCAN", "starting_structure": "a calculated one from the Open Quantum Materials Database"}, "values": {"mean_charges_e": {"Y": 1.78, "Ni": -0.47, "As": -1.55}, "charges_of_unlike_sites_e": {"As1": -1.83, "As2": -1.27}, "mean_basin_volumes_Å3": {"Y": 15.3, "Ni": 15.7, "As": 28.5}}, "ground_state": {"method": "r²SCAN", "program": "our DFT code", "energy_above_hull_meV_per_atom": 36, "magnetic_order": "none"}, "run_times": {"this_property": ["Our DFT code, r²SCAN single point with Bader charges (10 atoms, 576 k-points): 27 s on 4 vCPUs (AMD EPYC)."]}}